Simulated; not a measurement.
{"material": "amorphous Si₂₄Se₅₀Te₂₆", "nominal_atomic_percent": {"Se": 50.0, "Si": 24.0, "Te": 26.0}, "how_its_cells_were_made": "A learned potential (a NEP) cooled 6 melts of about 100 atoms (starting temperature 1200 K) at 0.7 K/ps, under 0.3 GPa, and another, PET-MAD, annealed them. VASP, in r²SCAN+rVV10 without spin, then relaxed each glass's atoms and volume at 0 K. The melts were cooled under a load, which was chosen to bring six trial glasses near their measured densities. So fast a quench leaves more disorder than a real glass has, and the composition may really crystallise or unmix.", "cell": "Number 3 of 6. One cell's values scatter about the glass's.", "atoms_in_the_cell": {"Se": 50, "Si": 24, "Te": 26}, "structure": {"method": "A learned potential's quench, last relaxed in r²SCAN+rVV10 by our DFT code.", "cubic_cell_side_angstrom": 14.866, "positions_angstrom": {"Se": [[2.25, 5.8, 5.32], [13.01, 4.94, 11.02], [10.08, 1.98, 10.88], [5.16, 9.51, 1.87], [7.27, 14.42, 9.61], [9.36, 5.57, 10.05], [14.64, 8.57, 9.74], [13.52, 6.79, 6.6], [11.33, 13.65, 14.38], [13.64, 11.56, 1.83], [11.26, 8.16, 3.84], [11.38, 2.86, 1.44], [6.01, 12.32, 12.41], [12.51, 12.79, 5.01], [13.13, 6.35, 1.48], [0.82, 4.12, 8.0], [11.02, 14.72, 7.8], [4.67, 14.33, 12.68], [8.15, 2.79, 8.08], [0.32, 3.55, 1.44], [12.0, 9.86, 7.23], [3.34, 1.5, 9.5], [7.5, 8.24, 3.92], [2.18, 4.23, 11.44], [10.04, 1.75, 4.93], [1.01, 9.7, 6.63], [8.33, 0.16, 13.22], [9.66, 12.2, 11.14], [13.77, 4.33, 13.21], [2.58, 0.75, 1.03], [12.67, 4.35, 4.37], [9.74, 6.74, 6.64], [1.48, 9.03, 2.54], [3.19, 7.29, 8.82], [11.22, 8.33, 10.7], [1.22, 13.22, 11.4], [2.37, 11.68, 0.41], [2.31, 14.78, 8.07], [1.36, 12.67, 3.95], [11.76, 3.7, 7.83], [13.75, 1.31, 6.14], [10.63, 9.99, 14.15], [12.96, 11.3, 11.85], [3.31, 8.08, 14.13], [13.73, 0.36, 2.39], [5.71, 9.75, 7.25], [13.91, 8.12, 13.42], [14.25, 12.91, 8.29], [14.48, 1.56, 10.05], [10.63, 6.12, 13.64]], "Si": [[9.98, 3.53, 9.22], [3.06, 9.58, 0.96], [6.24, 1.1, 13.15], [14.07, 13.2, 3.39], [11.61, 7.92, 6.1], [11.06, 11.91, 12.96], [13.13, 4.15, 2.13], [1.75, 9.08, 8.7], [9.37, 7.0, 4.41], [7.82, 13.45, 11.63], [0.99, 11.23, 2.2], [13.01, 14.13, 6.81], [7.93, 1.69, 10.09], [14.0, 8.79, 7.58], [12.87, 6.2, 14.12], [11.09, 6.16, 11.41], [0.6, 14.42, 9.54], [5.03, 7.53, 0.7], [2.61, 5.47, 7.57], [10.73, 3.46, 3.57], [11.56, 1.74, 6.66], [12.15, 9.29, 12.56], [0.89, 1.47, 2.33], [1.54, 2.88, 9.82]], "Te": [[0.33, 14.58, 13.42], [6.74, 13.74, 1.14], [6.17, 6.1, 6.53], [12.62, 0.28, 12.74], [8.76, 4.98, 3.09], [4.74, 4.15, 7.8], [9.79, 11.2, 2.81], [9.0, 13.81, 2.63], [6.23, 2.96, 11.45], [4.42, 2.05, 3.92], [7.45, 9.27, 9.01], [7.51, 8.89, 12.76], [4.84, 13.05, 3.18], [7.22, 6.85, 14.56], [1.76, 1.76, 4.67], [6.28, 13.34, 5.4], [5.56, 1.16, 6.16], [4.37, 11.91, 7.75], [4.29, 7.2, 4.75], [8.2, 10.45, 4.97], [5.98, 7.73, 10.77], [4.5, 4.17, 14.32], [3.04, 10.82, 9.95], [4.38, 5.55, 2.17], [2.38, 2.35, 13.61], [6.06, 2.11, 0.6]]}}, "density": {"method": "The volume that VASP's r²SCAN+rVV10 gave after the learned potential's quench.", "known_error": "It was about 4% under the measured density in 32 chalcogenide glasses and films.", "g_per_cm3": 4.01}, "thermal_conductivity": {"method": "Calculated by the harmonic theory of Allen and Feldman, in r²SCAN+rVV10 without spin, by our plane-wave PAW DFT code. That relaxed the cell's atoms again at its volume, to 0.003 eV/Å, and found its force constants by perturbation theory, at 300 eV and Γ. They were interpolated to 4×4×4 wavevectors, with the long-ranged forces of the Born charges. A mode's diffusivity sums its couplings to the others by the heat flux, and we gave that sum's delta function a Gaussian's standard deviation of 0.41 meV, which is four spacings of the lower half of the modes. The modes have Bose–Einstein statistics, and the structure is frozen at every temperature. Anharmonicity, the long free paths of sound waves, any electrons' heat and a film's interfaces are left out.", "known_error": "It usually reads low, and it failed its check on changes. For about 35 chalcogenide glasses and films at room temperature, it gave a median of about 0.75 of the measured value, and 0.6 to 1.15 for eight in ten. Most bulk selenides read about 0.7, as did Ge₂Sb₂Te₅, the best-measured film, while one laboratory's films and two Te-rich glasses mostly read high. It followed the changes among bulk Ge–Ga–Se glasses, but among like tellurides it did worse than assuming none. Other temperatures are unchecked, and many such glasses soften or crystallise below 600 K.", "at_300_k_w_per_m_k": 0.129, "along_x_y_and_z_at_300_k_w_per_m_k": [0.112, 0.148, 0.128], "by_temperature_w_per_m_k": {"100 K": 0.11, "150 K": 0.119, "200 K": 0.124, "250 K": 0.127, "300 K": 0.129, "400 K": 0.132, "500 K": 0.133, "600 K": 0.134}}, "dielectric_response": {"method": "Perturbation theory in r²SCAN+rVV10 by our DFT code, on one shifted k-point, with the ions' part from the harmonic modes at Γ. One soft mode can dominate that part in a cell.", "known_error": "These weren't checked against measurements, and defect levels in a quenched cell's gap can inflate them. In 99 chalcogenide cells the electronic constant was a median 6% above that of a method in VASP, and the static one 9%.", "electronic_dielectric_constant": 6.64, "static_dielectric_constant": 9.68, "mean_born_charges_e": {"Se": -1.15, "Si": 2.33, "Te": 0.07}}, "run_times": ["r²SCAN+rVV10 relaxation, perturbation theory with a field and Allen–Feldman sums in our DFT code (100 atoms): 1,090 s on 16 vCPUs (AMD EPYC)."]}